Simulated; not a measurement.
{"formula": "Al2CO", "space_group": "Pna2_1", "property": "Bader charges", "method": {"name": "r²SCAN, with Bader's analysis of the density", "program": "our DFT code", "known_error": "In our tests on over 100 crystals, our DFT code's and VASP's mean charges of an element differed by 0.01 e in the median, and by about 0.3 e at most, in perchlorates, where our DFT code's match a calculation with all the electrons."}, "notes": ["A Bader charge is not an oxidation state: in a salt it's usually smaller, and in an alloy it also counts how the atoms share the space.", "Our own script averages the atoms' charges, and gives any maximum of the density on a bond between two like atoms of a non-metal or metalloid to those atoms.", "The remaining notes are on the crystal's structure and ground state.", "The gap in r²SCAN is typically 20 to 30% too narrow, by our tests."], "structure": {"cell": {"a": 5.603, "b": 6.259, "c": 5.073}, "sites": [["Al", "4a", 0.0771, 0.1336, 0], ["Al", "4a", 0.0805, 0.618, 0.0049], ["C", "4a", 0.1015, 0.6236, 0.3842], ["O", "4a", 0.0795, 0.1239, 0.3819]], "relaxed_in": "r²SCAN", "starting_structure": "a calculated one from the Alexandria database"}, "values": {"mean_charges_e": {"Al": 2.43, "C": -3.05, "O": -1.82}, "mean_basin_volumes_Å3": {"Al": 4.2, "C": 21.2, "O": 14.9}}, "ground_state": {"method": "r²SCAN", "program": "our DFT code", "energy_above_hull_meV_per_atom": 82, "magnetic_order": "none"}, "run_times": {"this_property": ["Our DFT code, r²SCAN single point with Bader charges (16 atoms, 240 k-points): 28 s on 4 vCPUs (AMD EPYC)."]}}